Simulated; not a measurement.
{"formula": "FePS", "space_group": "P2_1/c", "property": "point defect", "of": {"defect": "N on S's site"}, "method": {"name": "r²SCAN supercell at one k-point, searched from several starting structures in PBEsol, corrected for its size, and set against HSE06's band edges", "program": "VASP 6.6.1, with our DFT code for the band edges and the permittivity, and pydefect 0.10.1 for the correction", "known_error": "Twenty-four acceptors' levels were 0.26 eV from measured ones on average, and mostly too deep; formation energies were 0.5 eV off for Schottky and Frenkel pairs, nearly all in halides, and a like calculation of neutral oxygen vacancies was 0.8 eV off."}, "notes": ["Charges from +3 to −1 were calculated, in a supercell of 72 atoms whose images lie 10.5 Å apart. There, at one mean-value k-point, away from Γ, VASP relaxed 19 defect structures with PBEsol, and then, with r²SCAN, the best at each charge that the defect held. A relaxation stops, often at its first step in the second functional, once it is predicted to gain under 4 meV more in the first or 8 meV in the second, and that gain is counted. One that runs out of steps may have up to 50 meV left. The size correction (after Kumagai and Oba) uses a static permittivity of 27 to 31 by axis.", "N₂ is taken as no richer than at 1000 K and 1 bar, and all else is at 0 K."], "caution": "Some of these results are doubtful; see the notes after them.", "structure": {"cell": {"a": 5.5, "b": 5.489, "c": 5.544, "beta": 111.11}, "sites": [["Fe", "4e", 0.2235, 0.0008, 0.2075], ["P", "4e", 0.3524, 0.6264, 0.1266], ["S", "4e", 0.1596, 0.1255, 0.8162]], "relaxed_in": "r²SCAN", "starting_structure": "a calculated one from the Materials Project"}, "values": {"host_band_gap_eV": 1.2, "stable_charges": [2, 1, 0, -1], "transition_levels": [{"charges": "+2/+1", "above_valence_band_eV": 0.48, "below_conduction_band_eV": 0.71}, {"charges": "+1/0", "above_valence_band_eV": 0.78, "below_conduction_band_eV": 0.41}, {"charges": "0/-1", "above_valence_band_eV": 0.81, "below_conduction_band_eV": 0.38}], "formation_energy_with_fermi_level_at_valence_band_top_eV": {"+3": 1.86, "+2": 1.63, "+1": 2.11, "0": 2.89, "-1": 3.7}, "formation_energy_with_fermi_level_in_mid_gap_eV": 2.71, "growth_for_these_energies": {"favours_the_defect": "most", "chemical_potentials_from_elements_at_0_K_eV": {"N": -1.03, "S": -0.38}, "in_equilibrium_with": ["the phases into which the crystal would decompose, in its place", "N₂ gas at 1000 K and 1 bar", "solid FeS₂ from the Materials Project", "solid Fe₄S₅ from Alexandria"]}, "unpaired_electrons": {"+2": null, "+1": 2, "0": 1, "-1": 0}, "capture_of_a_carrier": {"charge_before": -1, "captures": "hole", "zero_phonon_line_eV": 0.81, "relaxation_energy_eV": 0.2, "mean_phonon_energy_meV": 42, "huang_rhys_factor": 4.7, "classical_barrier_to_nonradiative_capture_eV": 0.48, "emission_peak_if_radiative_eV": 0.62, "emission_width_at_300_K_eV": 0.26}}, "ground_state": {"method": "r²SCAN", "program": "our DFT code", "energy_above_hull_meV_per_atom": 37, "magnetic_order": "none"}, "notes_on_the_results": {"notes": ["Aligned by the mean electrostatic potential, HSE06's valence-band top lies 0.45 eV below r²SCAN's, and its conduction-band bottom 0.09 eV above r²SCAN's, whose gap is 0.65 eV with the supercell's settings. Unless it is said below, a deep level stays put while those edges move, so its depth changes by that edge's shift.", "At a charge of −1, it has 1 P at 1.79 Å and 3 Fe at 2.07 to 2.21 Å, where S had 3 Fe at 2.19 Å and 1 P at 2.22 Å. At a charge of 0, with one unpaired electron and 52% of the atoms' spin on one Fe, it has 1 P at 1.79 Å and 3 Fe at 2.02 to 2.23 Å, where S had 3 Fe at 2.19 Å and 1 P at 2.22 Å. At a charge of +1, with two unpaired electrons and 54% of the atoms' spin on three Fe, it has 1 P at 1.74 Å and 3 Fe at 1.99 to 2.28 Å, where S had 3 Fe at 2.19 Å and 1 P at 2.22 Å. At a charge of +2, with one unpaired electron and 57% of the atoms' spin on four Fe, it has 1 P at 1.74 Å and 3 Fe at 2.01 to 2.25 Å, where S had 3 Fe at 2.19 Å and 1 P at 2.22 Å.", "These energies put the crystal 15 meV per atom above its competing phases of other formulas, which is within the functional's error, so it is taken as level with them, which narrows the chemical potentials' range or fixes them.", "At a charge of −1 the defect can capture a hole from the valence-band top, which frees 0.81 eV. The atoms then move, by 1.0 amu^½ Å in mass-weighted distance, and give 0.20 eV to phonons, so the emission peaks at 0.62 eV. Of that relaxation, 0.03 eV is the correction for the cell's size, mostly for the ions' polarisation beyond it. The motion and its forces are only those within the cell. By the forces that set off that motion, the phonons' mean energy is 42 meV, and so the Huang–Rhys factor is 4.7. That makes the band 0.22 eV wide at half its height in the cold, and 0.26 eV at 300 K. The two states' parabolas cross 0.48 eV up, which is the classical barrier to capture without light. Any error in HSE06's gap passes into these energies. Stiff modes rule the phonons' mean energy, so the Huang–Rhys factor is a lower bound. In our tests in GaN, this method's emission peaks were 0.15 to 0.9 eV too low.", "The spin isn't settled, since with three unpaired electrons the charge of +2 lies only about 0.04 eV higher than with one.", "At a charge of +3, where it isn't stable, the last carriers may be the band's own, which only so small a cell holds near the defect. The charge 0 is stable by only 0.02 eV, which is within this method's error, so it may not be stable at all. Each charge's spin was chosen at a k-point that splits degenerate levels, and in PBEsol unless another came close there, so a higher one may be the true one. Only the nearest neighbours are listed, so longer bonds may be left out. HSE06 may make the gap of a non-magnetic compound of Fe far too wide, as it does pyrite's by over 1 eV, so levels may lie nearer one edge or both than is given. The edges' error also passes into the formation energies of charged states, and of those with a shallow or localised carrier.", "The remaining notes are on the crystal's structure and ground state.", "The crystal lies 37 meV per atom above another structure of this formula, one from our own calculations in space group P2_1/c too but with its atoms arranged differently.", "At its size, the gap in r²SCAN is typically 20 to 40% too narrow, by our tests, and can be under half the real one."]}, "run_times": {"this_property": ["Our DFT code, r²SCAN single point (12 atoms, 72 k-points): 7 s on 4 vCPUs (AMD EPYC).", "Our DFT code, HSE06 single point with band energies (12 atoms, 96 k-points, bands at 4 k-points): 2.2 min on 16 vCPUs (AMD EPYC).", "Our DFT code, r²SCAN single point with band energies (12 atoms, 144 k-points, bands at 4 k-points): 12 s on 4 vCPUs (AMD EPYC).", "Our DFT code, r²SCAN DFPT Γ-point phonons, permittivity and Born charges with their ground state (12 atoms, 150 k-points, further k-points of its own for the field's response): 37 s on 16 vCPUs (AMD EPYC).", "pydefect, finite-size charge corrections, 24 runs: 1 to 2 s each on 4 vCPUs (AMD EPYC), summing to 47 s.", "Its runs, timed or not, include those on the perfect crystal, and any on an element, but not those behind its hull of competing phases."]}}